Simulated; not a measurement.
{"formula": "Cd(H2PO2)2", "space_group": "C2/c", "property": "lattice thermal conductivity", "of": {"temperature_K": 300}, "method": {"name": "harmonic phonons by finite displacements in r²SCAN+rVV10", "program": "Our DFT code for the forces and phonopy 4.13 for the interpolation, with our own scripts for the force constants and sums", "known_error": "In our tests of r²SCAN, 11 of 136 crystals with a measured structure had an imaginary mode, and in 7 crystals whose lowest mode was at 20i to 73i cm⁻¹, VASP's lay within 9 cm⁻¹ of it."}, "notes": ["Wavevectors q are in the reciprocal axes of the conventional cell.", "The remaining notes are on the crystal's structure and ground state.", "The gap in r²SCAN+rVV10 is typically 20 to 30% too narrow, by our tests."], "values": {"conductivity_W_per_m_K": null}, "structure": {"cell": {"a": 15.118, "b": 5.468, "c": 6.397, "beta": 103.09}, "sites": [["Cd", "4e", 0, 0.1759, 0.25], ["H", "8f", 0.1706, 0.2114, 0.9423], ["H", "8f", 0.2215, 0.3005, 0.6512], ["P", "8f", 0.1427, 0.3095, 0.734], ["O", "8f", 0.0727, 0.1322, 0.6077], ["O", "8f", 0.1153, 0.4272, 0.246]], "relaxed_in": "r²SCAN+rVV10", "starting_structure": "a measured one from the Crystallography Open Database"}, "ground_state": {"method": "r²SCAN+rVV10", "program": "our DFT code", "energy_above_hull_meV_per_atom": 50, "magnetic_order": "none"}, "notes_on_the_results": {"notes": ["No conductivity was calculated, since the Boltzmann equation needs every phonon to be real.", "There are imaginary modes at 1 of the 6 wavevectors that were calculated. The lowest calculated mode is 20i cm⁻¹ at q = (1/2, 1/2, 0). It has 51% of its kinetic energy on Cd, 33% on O and 12% on P, and moves the atoms mostly along a. H moves furthest. So the crystal would probably distort at 0 K, unless zero-point motion prevents it. Heat can make such a structure stable, which harmonic phonons can't show."]}, "run_times": {"this_property": ["Our DFT code, r²SCAN+rVV10 single point (22 atoms, 48 k-points): 16 s on 4 vCPUs (AMD EPYC).", "Our DFT code, r²SCAN+rVV10 single point, 151 runs: from 6 s (22 atoms, 48 k-points) to 21 s (44 atoms, 24 k-points) on 16 vCPUs, summing to 30 min.", "Our DFT code, r²SCAN DFPT permittivity and Born charges with their ground state (22 atoms, 48 k-points, further k-points of its own for the field's response): 12 s on 16 vCPUs (AMD EPYC).", "phonopy, phonon spectrum and thermal properties from given force constants (22 atoms): 12 s on 4 vCPUs (AMD EPYC).", "phonopy, phonon density of states from given force constants (22 atoms): 5 s on 4 vCPUs (AMD EPYC).", "Together these used 8.1 vCPU-hours."]}}